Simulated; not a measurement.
{"formula": "LiV3O6(TeO3)2", "space_group": "P-1", "property": "Bader charges", "method": {"name": "r²SCAN, with Bader's analysis of the density", "program": "our DFT code", "known_error": "In our tests on over 100 crystals, our DFT code's and VASP's mean charges of an element differed by 0.01 e in the median, and by about 0.3 e at most, in perchlorates, where our DFT code's match a calculation with all the electrons."}, "notes": ["Sites are numbered by element in the order of the structure's list, and are given only where an element's atoms differ by 0.05 e or more.", "A Bader charge is not an oxidation state: in a salt it's usually smaller, and in an alloy it also counts how the atoms share the space.", "Our own script averages the atoms' charges, and gives any maximum of the density on a bond between two like atoms of a non-metal or metalloid to those atoms.", "The values leave out spin–orbit coupling.", "The remaining notes are on the crystal's structure and ground state.", "In our tests on thirteen oxides of pentavalent V, the gap in r²SCAN was from 13% narrower than the measured one to 30% wider, and more often wider."], "structure": {"cell": {"a": 6.208, "b": 7.189, "c": 10.637, "alpha": 92.16, "beta": 93.18, "gamma": 104.29}, "sites": [["Li", "2i", 0.2101, 0.2495, 0.3926], ["V", "2i", 0.3385, 0.7874, 0.7483], ["V", "2i", 0.3806, 0.8052, 0.083], ["V", "2i", 0.3856, 0.7725, 0.4204], ["Te", "2i", 0.1338, 0.1781, 0.7105], ["Te", "2i", 0.1692, 0.2192, 0.0935], ["O", "2i", 0.0909, 0.9045, 0.7098], ["O", "2i", 0.1468, 0.8733, 0.3845], ["O", "2i", 0.1525, 0.9487, 0.0946], ["O", "2i", 0.1807, 0.5761, 0.7449], ["O", "2i", 0.2061, 0.6004, 0.0776], ["O", "2i", 0.2749, 0.5477, 0.4088], ["O", "2i", 0.2948, 0.2211, 0.5654], ["O", "2i", 0.3621, 0.2683, 0.9611], ["O", "2i", 0.3767, 0.8799, 0.9068], ["O", "2i", 0.3754, 0.2745, 0.235], ["O", "2i", 0.4182, 0.8417, 0.5816], ["O", "2i", 0.4796, 0.844, 0.2456]], "relaxed_in": "r²SCAN", "starting_structure": "a measured one from the Crystallography Open Database"}, "values": {"mean_charges_e": {"Li": 0.92, "V": 2.32, "Te": 2.48, "O": -1.07}, "charges_of_unlike_sites_e": {"O1": -1.22, "O2": -1.15, "O3": -1.2, "O4": -0.79, "O5": -0.8, "O6": -0.81, "O7": -1.22, "O8": -1.15, "O9": -1.11, "O10": -1.21, "O11": -1.06, "O12": -1.12}, "mean_basin_volumes_Å3": {"Li": 3.3, "V": 6.7, "Te": 16.1, "O": 14.5}}, "ground_state": {"method": "r²SCAN", "program": "our DFT code", "energy_above_hull_meV_per_atom": 0, "magnetic_order": "none"}, "run_times": {"this_property": ["Our DFT code, r²SCAN single point with Bader charges (36 atoms, 90 k-points): 55 s on 16 vCPUs (Intel Xeon)."]}}